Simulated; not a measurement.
{"formula": "La3FeO6", "space_group": "Cmc2_1", "property": "band gap and magnetic moments under pressure", "method": {"name": "r²SCAN+U (U = 2.5 eV on Fe), from cells of slightly less and more volume with the shape and atoms relaxed, at 0 K", "program": "dft", "known_error": "In our tests of r²SCAN on nine mostly stiff crystals without moments, the gap's dE/d ln V was on average 1.0 eV from the measured one and its dE/dP 7 meV per GPa, though a soft crystal's error per GPa can be many times that, and those tests say nothing of a magnet's slopes."}, "notes": ["The remaining notes are on the crystal's structure and ground state.", "In our tests on oxides, the gap in r²SCAN with a U missed measured ones by 0.5 eV on average, and was about as often too wide as too narrow.", "r²SCAN+U can choose the wrong magnetic order, or give one to a crystal that really has none."], "caution": "Some of these results are doubtful; see the notes after them.", "structure": {"cell": {"a": 9.404, "b": 11.831, "c": 5.713}, "sites": [["La", "4a", 0, 0.1053, 0], ["La", "8b", 0.1937, 0.393, 0.0374], ["Fe", "4a", 0, 0.3083, 0.5729], ["O", "4a", 0, 0.2855, 0.2449], ["O", "4a", 0, 0.455, 0.7058], ["O", "8b", 0.1521, 0.2397, 0.7397], ["O", "8b", 0.1594, 0.0116, 0.2713]], "relaxed_in": "r²SCAN+U (U = 2.5 eV on Fe)", "starting_structure": "a calculated one from the Materials Project"}, "values": {"gap_slope_with_pressure_meV_per_GPa": -5.9, "gap_slope_with_log_volume_eV": 0.73, "least_direct_gap_slope_with_log_volume_eV": 1.69, "log_moment_slope_with_log_volume": 0.02, "hydrostatic_bulk_modulus_GPa": 122}, "ground_state": {"method": "r²SCAN+U", "program": "dft", "energy_above_hull_meV_per_atom": 10, "band_gap_eV": 3.19, "magnetic_order": "ferromagnetic"}, "notes_on_the_results": {"notes": ["With 2% less and more volume (steps of 0.02 in ln V), and the shape and atoms relaxed, in the same magnetic order, the pressure changes by +2.57 and −2.32 GPa, which is a bulk modulus of 122 GPa. Each 1% of volume changes a by 0.38%, b by 0.38% and c by 0.23%.", "The r²SCAN+U gap changes by −15 meV when squeezed and by +14 meV when stretched, so dE/d ln V is 0.73 eV and dE/dP is −5.9 meV per GPa.", "The least direct gap changes by −34 meV when squeezed and by +34 meV when stretched, so its dE/d ln V is 1.69 eV and its dE/dP is −13.8 meV per GPa.", "The integral of the spin density's size, which is 0.51 μB per atom, changes by −0.04% when squeezed and by +0.04% when stretched, so d ln m/d ln V is 0.02. The net moment doesn't change.", "A slope of under 1 eV in the volume is within the method's error, so even its sign is unsure."]}, "run_times": {"this_property": ["r²SCAN+U relaxation in a fixed cell, 6 runs (20 atoms, 120 k-points, spin-polarised): from 63 s (1 step) to 3.5 min (6 steps) on 16 vCPUs (AMD EPYC), summing to 15 min.", "r²SCAN+U single point with band energies, 3 runs (20 atoms, 120 k-points, spin-polarised): from 46 s (bands at 39 k-points) to 1.9 min (bands at 53 k-points) on 16 vCPUs, summing to 3.7 min.", "Together these used 5.1 vCPU-hours."]}}